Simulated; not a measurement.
{"formula": "WCrAl", "space_group": "P3m1", "property": "optical response and colour of a metal", "method": {"name": "r²SCAN", "program": "dft", "known_error": "In our tests on 21 metals, its reflectance near 633 nm missed the measured one by 4 percentage points in the median, but by 19 to 28 in copper, TiN and AuAl₂, and in an earlier test by 38 in VN."}, "notes": ["The spectrum is that of independent particles, without local fields or spin–orbit coupling. The free electrons' damping isn't calculated, but taken as 0.1 eV. The transitions between bands are smeared by 0.1 eV, and their lifetimes, which would smooth peaks and dips, are left out.", "A reflectance is a flat surface's at normal incidence, and the colour is that of its mirror reflection in daylight. They and ε are means over polarisations. The film is free-standing and has that mean ε, and the sunlight is AM1.5G. The sphere is far smaller than the wavelength, and a value for a range is a mean over photon energy.", "These are the figures of the magnetic order that is given, and can change much with that order. The plasma energy and colour can be far off if the moments are false.", "The remaining notes are on the crystal's structure and ground state.", "r²SCAN puts the magnetic metals Cr, Fe and Co too low in energy beside many of their compounds, so one that has been made can seem unstable, most of all where that element is among its competing phases.", "r²SCAN can give a metal moments that are too large, or that the real one lacks, and can choose the wrong order."], "caution": "Some of these results are doubtful; see the notes after them.", "structure": {"cell": {"a": 4.304, "c": 2.677}, "sites": [["W", "1a", 0, 0, 0], ["Cr", "1b", "1/3", "2/3", 0.2559], ["Al", "1c", "2/3", "1/3", 0.5881]], "relaxed_in": "r²SCAN", "starting_structure": "a calculated one from the Alexandria database"}, "values": {"unscreened_plasma_energy_of_free_electrons_eV": null, "polarisation_of_plasmon_and_onset": "none, as they are those of the mean ε", "lowest_plasmon_eV": null, "interband_onset_eV": null, "reflectance_percent": {"450 nm": 57, "550 nm": 58, "633 nm": 56, "650 nm": 57}, "permittivity_at_633_nm": {"ε1": 12, "ε2": 31}, "interband_ε2": {"0.5 eV": 8.7, "0.75 eV": 18, "1 eV": 33, "1.25 eV": 40, "1.5 eV": 39, "2 eV": 30, "3 eV": 21, "5 eV": 12}, "colour_CIELAB": {"L*": 81, "a*": -2, "b*": 1, "C*": 2}, "sunlight_absorbed_by_an_opaque_piece_percent": 42, "daylight_through_a_10_nm_film_percent": 13, "width_of_hyperbolic_range_eV": 0.0, "absorption_of_a_small_sphere_in_water_um2_per_um3": {"400 to 700 nm": 9.1, "700 to 1350 nm": 2.3}, "mean_interband_ε2_from_800_to_2500_nm": 29}, "ground_state": {"method": "r²SCAN", "program": "dft", "energy_above_hull_meV_per_atom": 136, "magnetic_order": "antiferromagnetic"}, "notes_on_the_results": {"notes": ["In this method it is a semimetal, whose few free carriers depend on how the Fermi level is smeared. Their plasma energy comes out about 1.3 eV (1.4 across c and 1.1 along c), which is too rough to count as a value, and the plasmon gets none either.", "Up to 8 eV, the mean ε₂ of the transitions between bands has a local peak of 40 at 1.4 eV. It is already over 1 at 0.3 eV, the lowest energy that is looked at, so no onset is given.", "At 633 nm, depending on the polarisation, it reflects 56% across c and 58% along c, a contrast of 2 points.", "The absorption of a small sphere of it in water has no strong, clear peak between 0.5 and 5 eV, but rises to 44 μm² per μm³ by 5 eV. The sphere's plasmon needs ε₁ near −3.5 and a small ε₂.", "From 2.54 eV to 3.05 eV, ε₁ is negative for one polarisation and positive for another, and that is the widest of several such stretches. But to count as hyperbolic it has to be larger in size than ε₂ in both, and no such range is 0.05 eV wide. Within that stretch it comes nearest at 2.88 eV, where ε is −1.5 + 21i across c and 3.8 + 24i along c."]}, "run_times": {"this_property": ["r²SCAN single point with independent-particle optics (6 atoms, 1,152 k-points, 80 bands, k·p interpolation between the k-points, spin-polarised): 2.6 min on 4 vCPUs (Intel Xeon)."]}}